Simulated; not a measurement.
{"series": "Ions by the loss of Cl from TiClₙBr, in the gas", "what_changes": "the number of Cl ligands, n", "about": "These values are gathered from the members' own records, and the series may have further members that aren't given here. A pair of members is compared in the methods that have both. The methods disagree on it if two put it in opposite orders, each by more than any stated margin, and it's otherwise too close to tell if one is within that margin. Signs are counted likewise. A percentage is null where the mean size is within the margin. Agreement between methods doesn't show that they're right.", "quantities": [{"quantity": "the threshold at 0 K of dissociative attachment, with the electron on what is lost, in eV", "methods_and_checks": ["A threshold is the least energy that an electron has to bring for the parts at rest, with no barrier or resonance calculated, and a negative one means that the step gives out energy. Single points in PySCF, in a triple-zeta basis with diffuse functions (quadruple zeta for CCSD(T)), on ωB97X-D3(BJ) structures, with a shared spin–orbit shift and, unless the value is vertical, zero-point energy. A member may never have been made. Each ion has the lowest form that any start reached. Other isomers weren't searched for, and may lie lower. Thresholds of attachment aren't checked against measurements."], "members": [{"member": "e⁻ + TiClBr → TiBr + Cl⁻", "ωB97M-V": 1.43, "PBE0-D3(BJ)": 1.41, "r²SCAN-D4": 1.41, "B2GP-PLYP-D3(BJ)": 1.55, "CCSD(T)": 1.63}, {"member": "e⁻ + TiCl2Br → TiClBr + Cl⁻", "ωB97M-V": 0.76, "PBE0-D3(BJ)": 0.92, "r²SCAN-D4": 1.1, "B2GP-PLYP-D3(BJ)": 0.94, "CCSD(T)": 1.01}, {"member": "e⁻ + TiCl3Br → TiCl2Br + Cl⁻", "note": "ωB97M-V is 0.43 eV from CCSD(T) for this value, so the main value is unsure. CCSD(T) is unsure, since its triples move it by 0.66 eV for this value.", "ωB97M-V": 0.02, "PBE0-D3(BJ)": 0.28, "r²SCAN-D4": 0.59, "B2GP-PLYP-D3(BJ)": 0.54, "CCSD(T)": 0.46}], "agreement": {"margin": 0.05, "all methods": {"on_each_member's_sign": {"agree": 2, "disagree": 0, "too_close_to_tell": 1}, "on_each_pair's_order": {"agree": 3, "disagree": 0}}, "PBE0-D3(BJ) against ωB97M-V": {"on_each_member's_sign": {"agree": 2, "disagree": 0, "too_close_to_tell": 1}, "on_each_pair's_order": {"agree": 3, "disagree": 0}, "mean_difference": 0.133, "mean_absolute_difference_as_percent_of_the_mean_size": 19.9, "mean_absolute_difference_in_changes_between_members_as_percent_of_their_mean_size": 19.9}, "r²SCAN-D4 against ωB97M-V": {"on_each_member's_sign": {"agree": 2, "disagree": 0, "too_close_to_tell": 1}, "on_each_pair's_order": {"agree": 3, "disagree": 0}, "mean_difference": 0.297, "mean_absolute_difference_as_percent_of_the_mean_size": 42.1, "mean_absolute_difference_in_changes_between_members_as_percent_of_their_mean_size": 41.8}, "B2GP-PLYP-D3(BJ) against ωB97M-V": {"on_each_member's_sign": {"agree": 2, "disagree": 0, "too_close_to_tell": 1}, "on_each_pair's_order": {"agree": 3, "disagree": 0}, "mean_difference": 0.273, "mean_absolute_difference_as_percent_of_the_mean_size": 37.1, "mean_absolute_difference_in_changes_between_members_as_percent_of_their_mean_size": 28.4}, "CCSD(T) against ωB97M-V": {"on_each_member's_sign": {"agree": 2, "disagree": 0, "too_close_to_tell": 1}, "on_each_pair's_order": {"agree": 3, "disagree": 0}, "mean_difference": 0.297, "mean_absolute_difference_as_percent_of_the_mean_size": 40.3, "mean_absolute_difference_in_changes_between_members_as_percent_of_their_mean_size": 17.0}}}, {"quantity": "the threshold at 0 K of dissociative ionisation, in eV", "methods_and_checks": ["A threshold is the least energy that an electron has to bring for the parts at rest, with no barrier or resonance calculated, and a negative one means that the step gives out energy. Single points in PySCF, in a triple-zeta basis with diffuse functions (quadruple zeta for CCSD(T)), on ωB97X-D3(BJ) structures, with a shared spin–orbit shift and, unless the value is vertical, zero-point energy. A member may never have been made. Each ion has the lowest form that any start reached. Other isomers weren't searched for, and may lie lower. The check that follows covers only the members that are marked as within it. On 16 measured thresholds of dissociative ionisation (of halomethanes, three hydrides and three carbonyls), ωB97M-V is off by a mean of 0.25 eV (2.1%), which passes the limit of 3% that was set beforehand, as do its trends."], "members": [{"member": "e⁻ + TiClBr → TiBr⁺ + Cl + 2 e⁻", "note": "In r²SCAN-D4, TiBr⁺ slid away from the electronic state that it started in.", "ωB97M-V": 11.91, "PBE0-D3(BJ)": 11.96, "r²SCAN-D4": 12.02, "B2GP-PLYP-D3(BJ)": 11.98, "CCSD(T)": 12.13}, {"member": "e⁻ + TiCl2Br → TiClBr⁺ + Cl + 2 e⁻", "ωB97M-V": 12.47, "PBE0-D3(BJ)": 12.45, "r²SCAN-D4": 12.54, "B2GP-PLYP-D3(BJ)": 12.49, "CCSD(T)": 12.58}, {"member": "e⁻ + TiCl3Br → TiCl2Br⁺ + Cl + 2 e⁻", "ωB97M-V": 12.7, "PBE0-D3(BJ)": 12.67, "r²SCAN-D4": 12.72, "B2GP-PLYP-D3(BJ)": 12.65, "CCSD(T)": 12.71}], "agreement": {"margin": 0.05, "all methods": {"on_each_member's_sign": {"agree": 3, "disagree": 0}, "on_each_pair's_order": {"agree": 3, "disagree": 0}}, "PBE0-D3(BJ) against ωB97M-V": {"on_each_member's_sign": {"agree": 3, "disagree": 0}, "on_each_pair's_order": {"agree": 3, "disagree": 0}, "mean_difference": 0.0, "mean_absolute_difference_as_percent_of_the_mean_size": 0.3, "mean_absolute_difference_in_changes_between_members_as_percent_of_their_mean_size": 10.1}, "r²SCAN-D4 against ωB97M-V": {"on_each_member's_sign": {"agree": 3, "disagree": 0}, "on_each_pair's_order": {"agree": 3, "disagree": 0}, "mean_difference": 0.0667, "mean_absolute_difference_as_percent_of_the_mean_size": 0.5, "mean_absolute_difference_in_changes_between_members_as_percent_of_their_mean_size": 11.4}, "B2GP-PLYP-D3(BJ) against ωB97M-V": {"on_each_member's_sign": {"agree": 3, "disagree": 0}, "on_each_pair's_order": {"agree": 3, "disagree": 0}, "mean_difference": 0.0133, "mean_absolute_difference_as_percent_of_the_mean_size": 0.4, "mean_absolute_difference_in_changes_between_members_as_percent_of_their_mean_size": 15.2}, "CCSD(T) against ωB97M-V": {"on_each_member's_sign": {"agree": 3, "disagree": 0}, "on_each_pair's_order": {"agree": 3, "disagree": 0}, "mean_difference": 0.113, "mean_absolute_difference_as_percent_of_the_mean_size": 0.9, "mean_absolute_difference_in_changes_between_members_as_percent_of_their_mean_size": 26.6}}}, {"quantity": "the threshold at 0 K of dissociative attachment, with the electron on what remains, in eV", "methods_and_checks": ["A threshold is the least energy that an electron has to bring for the parts at rest, with no barrier or resonance calculated, and a negative one means that the step gives out energy. Single points in PySCF, in a triple-zeta basis with diffuse functions (quadruple zeta for CCSD(T)), on ωB97X-D3(BJ) structures, with a shared spin–orbit shift and, unless the value is vertical, zero-point energy. A member may never have been made. Each ion has the lowest form that any start reached. Other isomers weren't searched for, and may lie lower. Thresholds of attachment aren't checked against measurements."], "members": [{"member": "e⁻ + TiClBr → TiBr⁻ + Cl", "ωB97M-V": 3.78, "PBE0-D3(BJ)": 3.9, "r²SCAN-D4": 4.05, "B2GP-PLYP-D3(BJ)": 3.86, "CCSD(T)": 3.79}, {"member": "e⁻ + TiCl2Br → TiClBr⁻ + Cl", "note": "The methods disagree on the spin of TiClBr⁻: in CCSD(T) the doublet, at the neutral's structure, is 0.15 eV below the relaxed quartet that is given, in electronic energy. The methods disagree on the spin of TiClBr⁻: the doublet is lower in ωB97M-V, by up to 0.13 eV. The relaxed TiClBr⁻ is taken as the quartet in every method.", "ωB97M-V": 3.03, "PBE0-D3(BJ)": 3.02, "r²SCAN-D4": 3.22, "B2GP-PLYP-D3(BJ)": 3.18, "CCSD(T)": 3.31}, {"member": "e⁻ + TiCl3Br → TiCl2Br⁻ + Cl", "note": "ωB97M-V is 0.60 eV from CCSD(T) for this value, so the main value is unsure. CCSD(T) is unsure, since its triples move it by 1.06 eV for this value.", "ωB97M-V": 1.33, "PBE0-D3(BJ)": 1.67, "r²SCAN-D4": 2.24, "B2GP-PLYP-D3(BJ)": 1.98, "CCSD(T)": 1.93}], "agreement": {"margin": 0.05, "all methods": {"on_each_member's_sign": {"agree": 3, "disagree": 0}, "on_each_pair's_order": {"agree": 3, "disagree": 0}}, "PBE0-D3(BJ) against ωB97M-V": {"on_each_member's_sign": {"agree": 3, "disagree": 0}, "on_each_pair's_order": {"agree": 3, "disagree": 0}, "mean_difference": 0.15, "mean_absolute_difference_as_percent_of_the_mean_size": 5.8, "mean_absolute_difference_in_changes_between_members_as_percent_of_their_mean_size": 14.3}, "r²SCAN-D4 against ωB97M-V": {"on_each_member's_sign": {"agree": 3, "disagree": 0}, "on_each_pair's_order": {"agree": 3, "disagree": 0}, "mean_difference": 0.457, "mean_absolute_difference_as_percent_of_the_mean_size": 16.8, "mean_absolute_difference_in_changes_between_members_as_percent_of_their_mean_size": 29.4}, "B2GP-PLYP-D3(BJ) against ωB97M-V": {"on_each_member's_sign": {"agree": 3, "disagree": 0}, "on_each_pair's_order": {"agree": 3, "disagree": 0}, "mean_difference": 0.293, "mean_absolute_difference_as_percent_of_the_mean_size": 10.8, "mean_absolute_difference_in_changes_between_members_as_percent_of_their_mean_size": 23.3}, "CCSD(T) against ωB97M-V": {"on_each_member's_sign": {"agree": 3, "disagree": 0}, "on_each_pair's_order": {"agree": 3, "disagree": 0}, "mean_difference": 0.297, "mean_absolute_difference_as_percent_of_the_mean_size": 10.9, "mean_absolute_difference_in_changes_between_members_as_percent_of_their_mean_size": 24.1}}}]}